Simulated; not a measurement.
{"formula": "V5Se4", "space_group": "C2/m", "property": "shifts of the vibrations at Γ with pressure", "method": {"name": "harmonic modes at Γ, from force constants by displacements in r²SCAN, in cells with 2% less and more volume, with the shape and atoms relaxed, in the same magnetic order", "program": "The DFT code, with our own scripts for the modes and their slopes", "known_error": "In our only test on a metal, Sb, the slope was nearly twice the measured one, while in 14 insulators without moments, half of 62 measured slopes, all under 10 cm⁻¹ per GPa, were met within 0.4."}, "notes": ["A Grüneisen parameter is −d ln ν/d ln V, and a slope is that times the frequency over the bulk modulus, both at zero pressure and 0 K.", "In our tests, two codes' Grüneisen parameters differed by up to 0.15 for lines above 170 cm⁻¹, and mostly by up to 0.4 for those from 90 to 150, and none under 90 was compared. For a line near 90 cm⁻¹ that pressure softens fast, they were −5.9 and −4.4.", "In our tests on 20 non-magnetic metals in r²SCAN, 1.5 times the k-points along each axis changed the highest line's Grüneisen parameter by 3% or less in 18, and by 10 and 14% in the other two.", "The cell's angles change too, so the axes' changes needn't add up to the volume's.", "The k-points can move a metal's low modes far: in our tests a denser mesh raised one by half in one metal, and made a large imaginary one real in another.", "The remaining notes are on the crystal's structure and ground state.", "r²SCAN can give a metal moments that are too large, or that the real one lacks, and can choose the wrong order.", "r²SCAN's large moments on V made several metals' volumes over 5% too large in our tests."], "caution": "Some of these results are doubtful; see the notes after them.", "values": {"highest_mode_slope_cm-1_per_GPa": 4.8, "highest_mode_gruneisen_parameter": 0.93, "least_gruneisen_parameter_of_modes_from_50_cm-1": 0.6, "modes": [{"frequency_cm-1": 103, "symmetry": "Ag", "allowed_in": "Raman", "gruneisen_parameter": 1.4, "slope_cm-1_per_GPa": 2.4, "kinetic_energy_and_motion": "Se 66%, V 34%"}, {"frequency_cm-1": 124, "symmetry": "Bg", "allowed_in": "Raman", "gruneisen_parameter": 0.9, "slope_cm-1_per_GPa": 1.8, "kinetic_energy_and_motion": "Se 78%, V 22%"}, {"frequency_cm-1": 128, "symmetry": "Ag", "allowed_in": "Raman", "gruneisen_parameter": 0.6, "slope_cm-1_per_GPa": 1.2, "kinetic_energy_and_motion": "Se 81%, V 19%"}, {"frequency_cm-1": 136, "symmetry": "Bg", "allowed_in": "Raman", "gruneisen_parameter": 0.9, "slope_cm-1_per_GPa": 2.0, "kinetic_energy_and_motion": "Se 82%, V 18%"}, {"frequency_cm-1": 142, "symmetry": "Bu", "allowed_in": "infrared", "gruneisen_parameter": 0.9, "slope_cm-1_per_GPa": 2.2, "kinetic_energy_and_motion": "Se 66%, V 34%"}, {"frequency_cm-1": 156, "symmetry": "Bu", "allowed_in": "infrared", "gruneisen_parameter": 1.0, "slope_cm-1_per_GPa": 2.5, "kinetic_energy_and_motion": "Se 87%"}, {"frequency_cm-1": 156, "symmetry": "Au", "allowed_in": "infrared", "gruneisen_parameter": 1.3, "slope_cm-1_per_GPa": 3.3, "kinetic_energy_and_motion": "Se 100%"}, {"frequency_cm-1": 165, "symmetry": "Ag", "allowed_in": "Raman", "gruneisen_parameter": 0.9, "slope_cm-1_per_GPa": 2.5, "kinetic_energy_and_motion": "Se 60%, V 40%"}, {"frequency_cm-1": 177, "symmetry": "Au", "allowed_in": "infrared", "gruneisen_parameter": 1.15, "slope_cm-1_per_GPa": 3.4, "kinetic_energy_and_motion": "V 81%, Se 19%"}, {"frequency_cm-1": 186, "symmetry": "Ag", "allowed_in": "Raman", "gruneisen_parameter": 0.79, "slope_cm-1_per_GPa": 2.5, "kinetic_energy_and_motion": "Se 68%, V 32%"}, {"frequency_cm-1": 197, "symmetry": "Ag", "allowed_in": "Raman", "gruneisen_parameter": 1.51, "slope_cm-1_per_GPa": 5.0, "kinetic_energy_and_motion": "V 70%, Se 30%; stretches V–Se"}, {"frequency_cm-1": 207, "symmetry": "Ag", "allowed_in": "Raman", "gruneisen_parameter": 1.41, "slope_cm-1_per_GPa": 4.8, "kinetic_energy_and_motion": "V 73%, Se 27%; stretches V–Se"}, {"frequency_cm-1": 208, "symmetry": "Bu", "allowed_in": "infrared", "gruneisen_parameter": 1.31, "slope_cm-1_per_GPa": 4.5, "kinetic_energy_and_motion": "V 84%, Se 16%"}, {"frequency_cm-1": 221, "symmetry": "Au", "allowed_in": "infrared", "gruneisen_parameter": 1.06, "slope_cm-1_per_GPa": 3.9, "kinetic_energy_and_motion": "V 93%"}, {"frequency_cm-1": 221, "symmetry": "Bu", "allowed_in": "infrared", "gruneisen_parameter": 1.1, "slope_cm-1_per_GPa": 4.0, "kinetic_energy_and_motion": "V 78%, Se 22%"}, {"frequency_cm-1": 223, "symmetry": "Ag", "allowed_in": "Raman", "gruneisen_parameter": 1.65, "slope_cm-1_per_GPa": 6.1, "kinetic_energy_and_motion": "V 63%, Se 37%; stretches V–Se"}, {"frequency_cm-1": 228, "symmetry": "Bu", "allowed_in": "infrared", "gruneisen_parameter": 1.21, "slope_cm-1_per_GPa": 4.6, "kinetic_energy_and_motion": "V 62%, Se 38%; stretches V–Se"}, {"frequency_cm-1": 232, "symmetry": "Bg", "allowed_in": "Raman", "gruneisen_parameter": 1.02, "slope_cm-1_per_GPa": 4.0, "kinetic_energy_and_motion": "V 81%, Se 19%; stretches V–Se"}, {"frequency_cm-1": 239, "symmetry": "Bu", "allowed_in": "infrared", "gruneisen_parameter": 1.48, "slope_cm-1_per_GPa": 5.9, "kinetic_energy_and_motion": "V 61%, Se 39%; stretches V–Se"}, {"frequency_cm-1": 241, "symmetry": "Bg", "allowed_in": "Raman", "gruneisen_parameter": 1.11, "slope_cm-1_per_GPa": 4.4, "kinetic_energy_and_motion": "V 79%, Se 21%; stretches V–Se"}, {"frequency_cm-1": 248, "symmetry": "Au", "allowed_in": "infrared", "gruneisen_parameter": 1.39, "slope_cm-1_per_GPa": 5.8, "kinetic_energy_and_motion": "V 81%, Se 19%; stretches V–Se"}, {"frequency_cm-1": 257, "symmetry": "Ag", "allowed_in": "Raman", "gruneisen_parameter": 1.15, "slope_cm-1_per_GPa": 4.9, "kinetic_energy_and_motion": "V 70%, Se 30%; stretches V–Se"}, {"frequency_cm-1": 286, "symmetry": "Bu", "allowed_in": "infrared", "gruneisen_parameter": 0.99, "slope_cm-1_per_GPa": 4.7, "kinetic_energy_and_motion": "V 90%; stretches V–Se"}, {"frequency_cm-1": 311, "symmetry": "Bu", "allowed_in": "infrared", "gruneisen_parameter": 0.93, "slope_cm-1_per_GPa": 4.8, "kinetic_energy_and_motion": "V 88%; stretches V–Se"}], "bulk_modulus_GPa": 60, "percent_change_of_axes_for_1_percent_of_volume": {"a": 0.39, "b": 0.25, "c": 0.47}}, "structure": {"cell": {"a": 12.832, "b": 3.817, "c": 9.035, "beta": 131.63}, "sites": [["V", "2a", 0, 0, 0], ["V", "4i", 0.3078, 0, 0.6912], ["V", "4i", 0.4053, 0, 0.0727], ["Se", "4i", 0.0652, 0, 0.339], ["Se", "4i", 0.2628, 0, 0.1903]], "relaxed_in": "r²SCAN", "starting_structure": "a calculated one from the Materials Project"}, "ground_state": {"method": "r²SCAN", "program": "dft", "energy_above_hull_meV_per_atom": 63, "magnetic_order": "antiferromagnetic"}, "notes_on_the_results": {"notes": ["If it's really a metal, free electrons largely hide the infrared lines.", "A separate calculation of its harmonic spectrum, by frozen waves, found no imaginary mode at its own wavevectors.", "The remaining notes are on the crystal's structure and ground state.", "The crystal's relaxation began in space group I4/m with 9 atoms in the primitive cell, and didn't keep that symmetry.", "The ground state's bands, in r²SCAN, touch or overlap only slightly, and that functional can close a real gap."]}, "run_times": {"this_property": ["r²SCAN relaxation in a fixed cell, 7 runs (18 atoms, 270 k-points, spin-polarised): from 34 s (3 steps) to 82 s (5 steps) on 16 vCPUs (AMD EPYC), summing to 6.8 min.", "r²SCAN finite-difference Γ-point phonons with their ground state, 3 runs (18 atoms, 270 k-points, spin-polarised): 42 to 74 min each on 16 vCPUs (AMD EPYC), summing to 3.0 h.", "Together these used 50 vCPU-hours."]}}